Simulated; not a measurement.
{"formula": "BaSb2", "space_group": "P2_1/m", "property": "Seebeck coefficient against doping and temperature", "of": {"carriers": "holes"}, "method": {"name": "Boltzmann equation at a constant relaxation time, on HSE06's bands with spin–orbit coupling, as our own script fitted them to its levels and r²SCAN's", "program": "The DFT code and BoltzTraP2 26.3.1", "known_error": "In our tests on five undoped semimetals at 300 K, it had the wrong sign in two, and missed the measured coefficients by 8 to 79 μV/K, while it gave another, Fe₂VAl, a false gap of about 1 eV. In later tests with the DFT code on ScAs and WSi₂, whose bands overlap by over 1 eV, it had the right signs, and missed their small coefficients by up to 7 μV/K. Our only test on a doped crystal whose bands overlap by over 0.1 eV in r²SCAN was Cu₃SbSe₄, which is really a semiconductor, and there it missed measured coefficients by up to 370 μV/K."}, "notes": ["BoltzTraP2 interpolated the bands from 536 k-points that symmetry leaves distinct, and misses further points near the edges by about 5 meV.", "Each mass is that of one parabolic band with as many holes and the same conductivity or Seebeck coefficient. Those are of the holes alone, and count the undoped crystal's own among them.", "The values without an axis are for grains of all orientations side by side. In so low a symmetry the axes are the conductivity's principal ones, which are found anew at each doping and temperature.", "While one sign of carrier conducts, the coefficient depends on how the relaxation time changes with energy, and not on its length. The second set of values has scattering in proportion to the density of states, which in doped crystals missed measurements by more, nearly always falling short, and sometimes had the wrong sign. Among undoped semimetals it had the measured sign in CoSi, NbP, NbAs, TaAs and ScAs, but on r²SCAN's bands not in Fe₂VAl.", "Doping only moves the Fermi level in the static crystal's bands, which is crude at 10²¹ per cm³. Phonon drag and polarons are left out, and whether the crystal can be so doped or so heated isn't calculated."], "caution": "Some of these results are doubtful; see the notes after them.", "structure": {"cell": {"a": 5.194, "b": 4.388, "c": 9.469, "beta": 101.13}, "sites": [["Ba", "2e", 0.0859, 0.25, 0.2152], ["Sb", "2e", 0.4536, 0.25, 0.8965], ["Sb", "2e", 0.6704, 0.25, 0.4782]], "relaxed_in": "r²SCAN+rVV10", "starting_structure": "a calculated one from the Materials Project"}, "values": {"seebeck_coefficient_microvolt_per_K": null}, "ground_state": {"method": "r²SCAN+rVV10", "program": "dft", "energy_above_hull_meV_per_atom": 0, "magnetic_order": "none"}, "notes_on_the_results": {"notes": ["The fit to HSE06's levels misses by more than our check allows. So the figures are only a guide, and aren't counted as this crystal's values.", "The bands are r²SCAN's, corrected by a fit to HSE06's own levels at 87 k-points. Near the edges the fit misses a point that is left out of it by about 31 meV, on average.", "The bands have an overlap of 0.02 eV, against an overlap of 0.10 eV in r²SCAN with spin–orbit coupling. A narrow gap or an overlap can change much with the method, and these results with it. HSE06 was made self-consistent on a thin k-mesh, which can widen a narrow gap by about 0.05 eV.", "Within 0.3 eV of their top, the valence bands have maxima at Γ (one valley) and at a point near k = (0.5, 0.06, −0.02) (2 valleys, 0.07 eV lower). Here k is in the reciprocal axes of the conventional cell. Near the conduction band's bottom the fit misses one of HSE06's own levels by 53 meV. Valleys with a barrier of under 15 meV between them count as one.", "If the real crystal has a gap, even HSE06 may leave it too narrow or closed, since the structure was relaxed without one, which can move the bonds that set it.", "The undoped crystal's own electrons and holes change the coefficient by 10 μV/K or more up to 10¹⁹ per cm³ at 300 K, up to 10²⁰ at 600 K and up to 10²⁰ at 900 K, and the second set's often at heavier doping and lower temperature too. Those values, of which some even have their sign reversed, hang on the overlap, and on giving electrons and holes the same relaxation time.", "The undoped values hang on the overlap, and the coefficient above all on the assumption that electrons and holes have the same relaxation time. At 600 and 900 K the two sets disagree even in its sign, so the bands alone don't settle it.", "The highest power factor is sought among the dopings of 10¹⁷ to 10²¹ per cm³ that give the coefficient the carriers' own sign, and leave the Fermi level within 0.5 eV of the overlap. At 300, 600 and 900 K its coefficient is under 100 μV/K in size, so the carriers' own conduction of heat would leave a poor thermoelectric.", "The remaining notes are on the crystal's structure and ground state.", "The ground state's bands, in r²SCAN+rVV10, touch or overlap only slightly, and that functional can close a real gap."]}, "run_times": {"this_property": ["r²SCAN single point, 2 runs (6 atoms): 9 s (48 k-points) and 21 s (432 k-points) on 4 vCPUs (AMD EPYC).", "r²SCAN single point with band energies (6 atoms, 224 k-points, bands at 318 k-points): 22 s on 16 vCPUs (AMD EPYC).", "r²SCAN single point with band energies, 2 runs (6 atoms, 224 k-points): 15 s (bands at 32 k-points) and 16 s (bands at 27 k-points) on 4 vCPUs (AMD EPYC).", "r²SCAN+SOC single point with band energies, 9 runs (6 atoms, 240 k-points): from 13 s (bands at 19 k-points) to 33 s (bands at 129 k-points) on 16 vCPUs (AMD EPYC), summing to 3.8 min.", "Gaussian-process model of a hybrid's correction to the bands, 5 runs: 1 to 2 s each on 4 vCPUs, summing to 7 s.", "HSE06+SOC single point with band energies, 4 runs (6 atoms, 24 k-points, light settings): from 8.2 min (bands at 18 k-points) to 11 min (bands at 22 k-points) on 16 vCPUs (AMD EPYC), summing to 36 min.", "BoltzTraP2, band interpolation and Boltzmann transport (6 atoms, 6 bands, 536 irreducible k-points): 28 s on 4 vCPUs (Intel Xeon).", "BoltzTraP2, band interpolation and search for valleys (6 atoms, 6 bands, 536 irreducible k-points): 24 s on 4 vCPUs (Intel Xeon).", "Together these used 11 vCPU-hours."]}}